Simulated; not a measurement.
{"material": "amorphous Hf₆₀Al₂₀Zr₁₄Si₆ oxide", "nominal_atomic_percent": {"Al": 6.9, "Hf": 20.69, "O": 65.52, "Si": 2.07, "Zr": 4.83}, "how_its_cells_were_made": "The learned potential PET-MAD-S 1.6 cooled 6 melts of about 100 atoms (starting temperature 4200 to 4500 K) at 94 to 280 K/ps, with its pressure corrected to DFT's, to 45% of their starting temperature, and then to 300 K in a few ps. VASP, in r²SCAN+rVV10 without spin, then relaxed each glass's atoms and volume at 0 K. Springs kept the hot anions from pairing. So fast a quench leaves more disorder than a real glass has, and the composition may really crystallise or unmix.", "cell": "Number 4 of 6. One cell's values scatter about the glass's.", "atoms_in_the_cell": {"Al": 8, "Hf": 21, "O": 68, "Si": 2, "Zr": 5}, "structure": {"method": "A learned potential's quench, last relaxed in r²SCAN+rVV10 by our DFT code.", "cubic_cell_side_angstrom": 10.717, "positions_angstrom": {"Al": [[1.26, 10.68, 2.37], [1.14, 7.13, 10.34], [5.51, 4.52, 6.3], [1.33, 10.3, 10.31], [9.33, 4.37, 2.78], [5.78, 8.59, 3.65], [0.01, 2.05, 4.44], [5.9, 9.62, 9.28]], "Hf": [[2.89, 8.27, 2.46], [2.67, 5.16, 7.99], [4.94, 1.23, 4.02], [3.12, 8.34, 8.51], [0.63, 9.37, 5.5], [3.16, 6.75, 5.24], [7.81, 6.42, 6.37], [7.95, 0.02, 4.1], [0.13, 5.16, 5.57], [2.39, 2.7, 2.39], [10.16, 1.83, 0.35], [4.21, 0.21, 0.84], [5.35, 7.56, 0.75], [8.15, 2.93, 5.87], [6.17, 5.23, 3.43], [7.05, 1.56, 8.73], [2.6, 2.84, 5.72], [10.16, 4.66, 8.66], [3.67, 0.37, 7.45], [8.56, 9.79, 0.91], [6.19, 4.67, 9.16]], "O": [[1.45, 2.05, 0.53], [7.02, 4.62, 5.24], [0.47, 1.5, 2.78], [8.1, 5.59, 2.91], [2.21, 9.57, 7.11], [1.24, 7.5, 5.53], [4.44, 8.8, 10.12], [6.26, 3.68, 2.26], [6.01, 10.16, 4.51], [1.35, 3.26, 4.16], [9.91, 2.87, 9.42], [4.76, 5.5, 4.91], [0.32, 0.63, 9.33], [3.87, 2.98, 3.91], [0.65, 5.76, 7.47], [4.17, 4.24, 9.3], [10.37, 6.25, 10.01], [9.08, 4.74, 6.79], [9.94, 9.89, 7.17], [10.62, 10.43, 0.98], [7.05, 7.5, 4.8], [4.77, 9.21, 2.03], [5.95, 7.03, 2.62], [5.22, 1.35, 8.07], [9.45, 6.63, 5.16], [1.38, 8.7, 9.61], [9.48, 9.3, 4.42], [9.08, 3.22, 1.48], [5.85, 0.38, 10.32], [3.9, 2.3, 0.77], [1.9, 4.5, 1.58], [6.1, 5.82, 7.42], [6.69, 3.35, 7.45], [2.35, 6.42, 3.39], [9.03, 7.74, 1.3], [2.54, 6.55, 9.45], [2.31, 9.84, 1.1], [8.35, 0.73, 2.28], [7.41, 10.16, 8.28], [9.21, 1.29, 5.03], [9.33, 9.02, 9.72], [1.14, 7.18, 1.38], [2.28, 1.92, 7.7], [6.75, 1.89, 4.73], [8.35, 0.9, 10.52], [7.51, 9.12, 2.73], [8.33, 7.74, 7.86], [1.37, 9.4, 3.56], [9.54, 3.62, 4.37], [0.91, 0.81, 5.57], [4.05, 8.23, 4.21], [5.69, 0.97, 2.17], [1.5, 4.01, 9.19], [8.25, 5.26, 9.16], [3.63, 6.92, 1.21], [3.57, 6.88, 7.2], [4.8, 9.41, 7.85], [6.99, 8.72, 10.53], [6.43, 6.16, 10.52], [3.7, 1.03, 5.6], [0.3, 3.15, 6.49], [8.68, 1.73, 7.47], [6.75, 3.01, 10.15], [10.66, 5.53, 3.03], [2.99, 0.38, 9.69], [2.19, 4.96, 5.81], [4.02, 3.79, 6.81], [3.07, 0.74, 2.74]], "Si": [[8.82, 9.3, 8.19], [1.35, 5.82, 2.27]], "Zr": [[0.02, 1.32, 7.5], [7.04, 2.16, 1.27], [8.43, 7.04, 10.13], [2.85, 2.6, 9.76], [8.72, 7.53, 3.41]]}}, "density": {"method": "The volume that VASP's r²SCAN+rVV10 gave after the learned potential's quench.", "known_error": "It was 4% from the measured density (root mean square) in 45 oxide glasses and dense films.", "g_per_cm3": 7.51}, "thermal_conductivity": {"method": "Calculated by the harmonic theory of Allen and Feldman, in r²SCAN+rVV10 without spin, by our plane-wave PAW DFT code. That relaxed the cell's atoms again at its volume, to 0.003 eV/Å, and found its force constants by perturbation theory, at 500 eV and Γ. They were interpolated to 4×4×4 wavevectors, with the long-ranged forces of the Born charges. A mode's diffusivity sums its couplings to the others by the heat flux, and we gave that sum's delta function a Gaussian's standard deviation of 1.2 meV, which is four spacings of the lower half of the modes. The modes have Bose–Einstein statistics, and the structure is frozen at every temperature. Anharmonicity, the long free paths of sound waves, any electrons' heat and a film's interfaces are left out.", "known_error": "It usually reads low, and it failed its check on films. For about 55 bulk oxide glasses at room temperature, it gave a median 0.8 of the measured value, and 0.65 to 1.1 for eight in ten. About a quarter of those were measured as diffusivities, which we multiplied by our own heat capacities. For 19 oxide and nitride films the median was 0.8 too, but that range was 0.5 to 1.6, and it predicted the changes between one laboratory's films no better than assuming none. In–Zn and In–Ga–Zn oxides read 0.45 to 0.75, and no oxide of Hf or Zr could be checked. Other temperatures are nearly unchecked, and the cold values can be much lower still, as Si₃N₄'s was at 100 K.", "at_300_k_w_per_m_k": 0.871, "along_x_y_and_z_at_300_k_w_per_m_k": [0.877, 0.861, 0.876], "by_temperature_w_per_m_k": {"100 K": 0.406, "150 K": 0.575, "200 K": 0.706, "250 K": 0.802, "300 K": 0.871, "400 K": 0.959, "500 K": 1.01, "600 K": 1.04}}, "dielectric_response": {"method": "Perturbation theory in r²SCAN+rVV10 by our DFT code, on a shifted 2×2×2 mesh, with the ions' part from the harmonic modes at Γ. One soft mode can dominate that part in a cell.", "known_error": "These weren't themselves checked against measurements. In 356 oxide cells both constants were a median 2% above those of a method in VASP, whose static constant erred by about 25% against measured oxides. That one was 1.6 to 1.8 times too high for five of nine films with much La or Zr, and only 0.4 to 0.6 of the four highest measured constants, those of Nb₂O₅, SrTa₂O₆, LaLuO₃ and a bismuth borate.", "electronic_dielectric_constant": 4.07, "static_dielectric_constant": 19.1, "mean_born_charges_e": {"Al": 3.02, "Hf": 4.93, "O": -2.35, "Si": 3.56, "Zr": 5.05}}, "notes_on_the_results": {"remarks": ["1 of the 6 melts showed Bragg peaks at first, and ended amorphous only when cooled again, faster."]}, "run_times": ["r²SCAN+rVV10 relaxation, perturbation theory with a field and Allen–Feldman sums in our DFT code (104 atoms): 687 s on 16 vCPUs (AMD EPYC)."]}